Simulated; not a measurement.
{"formula": "Ca2CuZn2P3", "space_group": "P6_3/mmc", "property": "quasiparticle band gap", "method": {"name": "G₀W₀ from r²SCAN with the DFT code's correction for the incomplete basis, without phonons or spin–orbit coupling, but for the values that name the coupling", "program": "The DFT code, with the basis correction from", "known_error": "In our tests on 40 compounds of Cu, G₀W₀ from r²SCAN with the basis correction and the self-energy's diagonal alone missed 26 measured band gaps by 0.3 eV on average (by 14% in the median) and by 0.8 at worst, and was too wide in 6 and too narrow in 20. It lay from 0.19 eV below to 0.78 eV above the 14 measured optical gaps, which excitons can lower, and differed from them by 7% in the median. Spin–orbit coupling was included in those tests."}, "notes": ["For the gap with spin–orbit coupling, each band edge is moved as the coupling moves it in r²SCAN."], "structure": {"cell": {"a": 4.015, "c": 21.465}, "sites": [["Ca", "4e", 0, 0, 0.1586], ["Cu", "2c", "1/3", "2/3", 0.25], ["Zn", "4f", "1/3", "2/3", 0.5424], ["P", "2d", "1/3", "2/3", 0.75], ["P", "4f", "1/3", "2/3", 0.0749]], "relaxed_in": "r²SCAN", "starting_structure": "a measured one from the Crystallography Open Database"}, "values": {"band_gap_eV": 1.12, "gap_type": "indirect", "valence_top_at": "Γ", "conduction_bottom_at": "M", "least_direct_gap_eV": 1.39, "least_direct_gap_at": "Γ", "numerical_error_eV": 0.25, "quasiparticle_weight_at_valence_top": 0.75, "quasiparticle_weight_at_conduction_bottom": 0.78, "gap_between_the_same_states_in_r²SCAN_eV": 0.43, "gap_between_the_same_states_with_bare_exchange_eV": 6.9, "band_gap_with_spin_orbit_eV": 1.1, "least_direct_gap_with_spin_orbit_eV": 1.37}, "ground_state": {"method": "r²SCAN", "program": "dft", "energy_above_hull_meV_per_atom": 0, "band_gap_eV": 0.43, "magnetic_order": "none"}, "notes_on_the_results": {"notes": ["On 72 k-points, with the screening and the empty bands cut off at 100 eV, G₀W₀'s gap is an unconverged 0.76 eV between the final edge states. Extrapolating the mesh, from 25 and 72 points, changes that by 0.00 eV. The DFT code's own correction for the incomplete basis, taken from two further runs on that finer mesh, one without it and one with it and with the program's own choice of bands and screening cutoff, changes it by +0.35 eV. The numerical error is about ±0.25 eV, mostly from the basis. The basis's share of that error isn't measured for this crystal, but is taken as 40% of the correction, and at least 0.25 eV.", "The compact d levels of Cu and Zn converge very slowly with the basis in GW, so where they form a band edge, the gap rests on the DFT code's correction for that basis, and may be off by a few tenths of an eV. Its accuracy isn't established for Zn, where the error may be larger.", "Spin–orbit coupling changes r²SCAN's gap by under 0.02 eV.", "As is usual, this G₀W₀ takes only the self-energy's diagonal, and linearises the quasiparticle equation. The weights Z are from the runs without the basis correction.", "The DFT code gives the quasiparticle levels and their correction for the basis, and our own scripts extrapolate them in k-points and interpolate them onto a denser mesh of k-points."]}, "run_times": {"this_property": ["G₀W₀@r²SCAN quasiparticle energies with their ground state (16 atoms, 25 k-points, 758 bands, 100 eV screening cutoff): 86 s on 4 vCPUs (Intel Xeon).", "G₀W₀@r²SCAN quasiparticle energies with their ground state (16 atoms, 72 k-points, 758 bands, 100 eV screening cutoff): 96 s on 16 vCPUs (Intel Xeon).", "r²SCAN single point with band energies (16 atoms, 128 k-points, bands at 14 k-points): 29 s on 4 vCPUs (Intel Xeon).", "G₀W₀@r²SCAN quasiparticle energies without the basis correction, with their ground state (16 atoms, 72 k-points, 758 bands, 100 eV screening cutoff): 10 min on 4 vCPUs (Intel Xeon).", "G₀W₀@r²SCAN quasiparticle energies with the basis correction, with their ground state (16 atoms, 72 k-points, 464 bands, 100 eV screening cutoff): 8.5 min on 4 vCPUs (Intel Xeon).", "r²SCAN+SOC single point with band energies (16 atoms, 98 k-points, with a search for the band edges over many further k-points): 34 s on 16 vCPUs (Intel Xeon).", "Together these used 2.0 vCPU-hours."]}}